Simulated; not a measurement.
{"formula": "Fe(O2)F2", "space_group": "P-1", "property": "relaxed structure and formation energy", "method": {"name": "r²SCAN+U+rVV10 (U = 2.5 eV on Fe)", "program": "dft", "known_error": "On oxides and halides with a U in our tests, it missed measured formation enthalpies by 0.03 eV per atom and volumes by 2% on average; but in 131 F-rich crystals, r²SCAN+rVV10, mostly without a U, made every volume smaller than the measured one, by 6% on average. Its competing phases and elements may have used any of our builds. Put on one zero, their energies agreed within 0.13 meV per atom in nine of ten, but about one magnetic run in fifty ended in another state."}, "notes": ["The hull is built from a list of measured and predicted phases of these elements, in the same method. Most of those were relaxed by a learned potential and then loosely by DFT, which in a few left the potential's cell as it was.", "The energies of the metals with a U, and of O₂, F₂ and Cl₂, each have a shift that is fitted to measured formation enthalpies.", "In our tests on fluorides of Cr and Co, the method favoured the metal's higher valence by about 0.2 eV per metal atom, which bears on the energy above the hull.", "The formation energy is relative to Fe's fitted energy, O₂'s fitted energy and F₂'s fitted energy.", "Our list of phases has no other structure of this formula, so none was compared.", "Its gap is called direct or indirect in the zone of the magnetic cell, which is twice as large as the crystal's primitive cell and folds its bands.", "In our tests on oxides, the gap in r²SCAN with a U missed measured ones by 0.5 eV on average, and was about as often too wide as too narrow.", "r²SCAN+U+rVV10 can choose the wrong magnetic order, or give one to a crystal that really has none."], "caution": "Some of these results are doubtful; see the notes after them.", "values": {"formation_energy_eV_per_atom": -1.493, "energy_above_hull_meV_per_atom": 198, "band_gap_eV": 1.89, "gap_is_direct": true, "least_direct_gap_eV": 1.89, "density_g_per_cm3": 3.1, "volume_Å3_per_atom": 13.49, "magnetic_order": "antiferromagnetic", "kind_of_order_is_decided_in_this_method": null, "net_moment_μB_per_formula_unit": 0.0, "dimensions_of_bonding": 2, "is_polar": false, "nearest_neighbours_Å": {"O–O": 1.21, "Fe–F": 2.02}, "neighbours": {"Fe": "6 F (2 at 2.02, 2 at 2.13 and 2 at 2.14 Å) [FeF₆ octahedron, angles 76 to 104°]", "O": "1 O at 1.21 Å", "F": "3 Fe (1 at 2.02, 1 at 2.13 and 1 at 2.14 Å)"}, "shortest_distances_of_other_pairs_Å": {"Fe–Fe": 3.21}, "lowest_mixture_of_other_formulas": [{"formula": "FeF3", "space_group": "R-3c", "share_of_atoms": 0.533, "formation_energy_eV_per_atom": -2.635, "structure_is_from": "the Materials Project"}, {"formula": "O2", "share_of_atoms": 0.3}, {"formula": "Fe2O3", "space_group": "R-3c", "share_of_atoms": 0.167, "formation_energy_eV_per_atom": -1.715, "structure_is_from": "the Materials Project"}], "energy_above_that_mixture_meV_per_atom": 198}, "structure": {"cell": {"a": 3.21, "b": 3.226, "c": 7.341, "alpha": 89.88, "beta": 86.01, "gamma": 62.84}, "sites": [["Fe", "1a", 0, 0, 0], ["O", "2i", 0.0782, 0.8831, 0.5652], ["F", "2i", 0.3512, 0.3171, 0.8753]], "relaxed_in": "r²SCAN+U+rVV10 (U = 2.5 eV on Fe)", "before_relaxation": {"source": "a calculated one from the Alexandria database", "space_group": "C2/m", "cell": {"a": 5.635, "b": 3.338, "c": 8.321, "beta": 90.21}, "sites": [["Fe", "2a", 0, 0, 0], ["O", "4i", 0.0004, 0, 0.426], ["F", "4i", 0.3273, 0, 0.1127]]}}, "notes_on_the_results": {"notes": ["A learned potential took the first steps in at least one of the crystal's relaxations, and DFT finished the one that gave this structure. No distortion of lower symmetry was looked for, except any that an order of spins or orbitals brings, so the crystal may be unstable against one.", "The crystal's relaxation began in space group C2/m with 5 atoms in the primitive cell, and didn't keep that symmetry.", "The strongest bonds, judged by their lengths, form layers and separate O₂ groups, and the shortest contact between those is O–O at 2.81 Å. That joins two of one kind of part, and not parts of different kinds.", "The crystal holds O₂ or O₃ units that are hardly reduced. They gain from oxygen's fitted energy without having reacted, so it looks more stable than it is.", "Occupations of the d shells' natural orbitals, out of 1 for each spin, with U = 2.5 eV on Fe: Fe, majority 1.00 × 4, 0.99 and minority 0.98, 0.10, 0.06, 0.03, 0.02.", "The electrons with a U may settle in several states, and this is the lowest that a search found in this cell."]}, "run_times": {"relaxation_and_ground_state": ["The learned potential PET-OMat, first guess at the structure, which DFT may not use (5 atoms): 15 s on 4 vCPUs (Intel Xeon).", "r²SCAN+U+rVV10 single point, 42 runs: from 8 s (5 atoms, 120 k-points, light settings) to 26 s (5 atoms, 147 k-points, spin-polarised) on 4 vCPUs, summing to 9.7 min.", "r²SCAN+U+rVV10 single point, 26 runs (spin-polarised): from 7 s (10 atoms, 168 k-points, light settings) to 46 s (10 atoms, 288 k-points) on 16 vCPUs, summing to 4.9 min.", "r²SCAN+U+rVV10 search for the lowest filling of the orbitals, 7 runs (spin-polarised, light settings): from 19 s (10 atoms, 20 k-points) to 1.8 min (5 atoms, 50 k-points) on 4 vCPUs, summing to 6.2 min.", "r²SCAN+U+rVV10 search for the lowest filling of the orbitals (10 atoms, 20 k-points, spin-polarised, light settings): 15 s on 16 vCPUs (Intel Xeon).", "r²SCAN+U+rVV10 relaxation, 25 runs (spin-polarised): from 7 s (10 atoms, 60 k-points, 2 steps) to 1.8 min (10 atoms, 288 k-points, 18 steps) on 16 vCPUs, summing to 12 min.", "r²SCAN+U+rVV10 relaxation, 4 runs (5 atoms, spin-polarised): from 12 s (100 k-points, 2 steps) to 38 s (128 k-points, 9 steps) on 4 vCPUs (AMD EPYC), summing to 89 s.", "r²SCAN+U+rVV10 single point with band energies, 2 runs (10 atoms, 288 k-points, spin-polarised): 10 s (bands at 29 k-points) and 34 s (bands at 244 k-points) on 16 vCPUs (Intel Xeon).", "Together these used 6.0 vCPU-hours."]}}